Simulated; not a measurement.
{"formula": "Ca2CoIrO6", "space_group": "P-1", "property": "relaxed structure and formation energy", "method": {"name": "r²SCAN+U (U = 2.3 eV on Co)", "program": "dft", "known_error": "On oxides and halides with a U in our tests, it missed measured formation enthalpies by 0.03 eV per atom and volumes by 1% on average. Its competing phases and elements may have used any of our builds. Put on one zero, their energies agreed within 0.13 meV per atom in nine of ten, but about one magnetic run in fifty ended in another state."}, "notes": ["A learned potential took the relaxation's first steps, and DFT finished it. No distortion of lower symmetry was looked for, except any that an order of spins or orbitals brings, so the crystal may be unstable against one.", "The values with spin–orbit coupling rest on a further run, with no atom moved and the spins started along c. All the others leave it out.", "The hull is built from a list of measured and predicted phases of these elements, in the same method. Most of those were relaxed by a learned potential and then loosely by DFT, which in a few left the potential's cell as it was.", "The energies of the metals with a U, and of O₂, F₂ and Cl₂, each have a shift that is fitted to measured formation enthalpies.", "A label such as O1 counts that element's sites, in the structure's order.", "The crystal's structure is within 0.1 Å of space group C2/m.", "The formation energy is relative to fcc Ca, Co's fitted energy, fcc Ir and O₂'s fitted energy.", "Its gap is called direct or indirect in the zone of the magnetic cell, which is twice as large as the crystal's primitive cell and folds its bands.", "With spin–orbit coupling a gap in r²SCAN+U is usually too narrow, so it needn't be nearer the real one than the gap without.", "The magnetic orders were compared without spin–orbit coupling, which is strong on Ir, and can change which is lowest.", "r²SCAN+U can choose the wrong magnetic order, or give one to a crystal that really has none.", "With a U, an order of the d orbitals can distort a crystal far more than it really does."], "caution": "Some of these results are doubtful; see the notes after them.", "values": {"formation_energy_eV_per_atom": -2.015, "energy_above_hull_meV_per_atom": 33, "band_gap_eV": 0.64, "gap_is_direct": false, "least_direct_gap_eV": 0.76, "density_g_per_cm3": 6.14, "volume_Å3_per_atom": 11.57, "magnetic_order": "antiferromagnetic", "kind_of_order_is_decided_in_this_method": true, "net_moment_μB_per_formula_unit": 0.0, "formation_energy_with_spin_orbit_eV_per_atom": -2.024, "band_gap_with_spin_orbit_eV": 0.51, "dimensions_of_bonding": 3, "is_polar": false, "nearest_neighbours_Å": {"Ir–O": 1.92, "Co–O": 2.05, "Ca–O": 2.29}, "neighbours": {"Ca": "12 O (5 at 2.29 to 2.42 and 7 at 2.78 to 3.22 Å)", "Co": "6 O (4 at 2.05 and 2 at 2.08 Å) [CoO₆ octahedron, angles 85 to 95°]", "Ir": "6 O (2 at 1.92 and 4 at 1.93 Å) [IrO₆ octahedron]", "O1": "1 Ir at 1.92 Å, 1 Co at 2.05 Å (Ir–O–Co 156°) and 3 Ca (1 at 2.39, 1 at 2.42 and 1 at 3.03 Å)", "O2": "1 Ir at 1.93 Å, 1 Co at 2.08 Å and 3 Ca (1 at 2.29, 1 at 2.78 and 1 at 2.83 Å)", "O3": "1 Ir at 1.93 Å, 1 Co at 2.05 Å (Ir–O–Co 153°) and 2 Ca at 2.38 and 2.40 Å"}, "shortest_distances_of_other_pairs_Å": {"Ca–Ir": 3.27, "Ca–Co": 3.3, "Ca–Ca": 3.73, "Co–Ir": 3.85}, "lowest_mixture_of_other_formulas": [{"formula": "Ca3IrO6", "space_group": "R-3", "share_of_atoms": 0.417, "formation_energy_eV_per_atom": -2.453, "structure_is_from": "OQMD"}, {"formula": "Co3O4", "space_group": "Fd-3m", "share_of_atoms": 0.233, "formation_energy_eV_per_atom": -1.309, "structure_is_from": "the Materials Project"}, {"formula": "Ca2Ir2O7", "space_group": "Fd-3m", "share_of_atoms": 0.183, "formation_energy_eV_per_atom": -1.889, "structure_is_from": "Alexandria"}, {"formula": "Ca5Ir3O12", "space_group": "P-62m", "share_of_atoms": 0.167, "formation_energy_eV_per_atom": -2.248, "structure_is_from": "OQMD"}], "energy_above_that_mixture_meV_per_atom": 33}, "structure": {"cell": {"a": 5.422, "b": 5.446, "c": 5.488, "alpha": 90.52, "beta": 119.33, "gamma": 119.76}, "sites": [["Ca", "2i", 0.4819, 0.2475, 0.7315], ["Co", "1a", 0, 0, 0], ["Ir", "1g", 0, 0.5, 0.5], ["O", "2i", 0.0086, 0.8002, 0.3152], ["O", "2i", 0.1051, 0.7426, 0.8406], ["O", "2i", 0.4862, 0.6859, 0.6819]], "relaxed_in": "r²SCAN+U (U = 2.3 eV on Co)", "before_relaxation": {"source": "a calculated one from the Alexandria database", "space_group": "C2/m", "cell": {"a": 9.495, "b": 5.526, "c": 5.538, "beta": 125.09}, "sites": [["Ca", "4i", 0.2487, 0, 0.7304], ["Co", "2a", 0, 0, 0], ["Ir", "2d", 0, 0.5, 0.5], ["O", "4i", 0.2577, 0, 0.1573], ["O", "8j", 0.0557, 0.2537, 0.3128]]}}, "notes_on_the_results": {"notes": ["The crystal's relaxation began in space group C2/m with 10 atoms in the primitive cell, and didn't keep that symmetry.", "Through its 12 O, Ca shares faces with 6 Ca, 4 Co and 4 Ir, and corners with 12 Ca. Through its 6 O, Co shares faces with 8 Ca, and corners with 6 Ir. Through its 6 O, Ir shares faces with 8 Ca, and corners with 6 Co.", "Another structure of this formula, one from the Materials Project in space group P2_1/c, lies 26 meV per atom below the crystal. That structure has a formation energy of −2.042 eV per atom and 11.5 Å³ per atom, and is listed with 20 atoms in its primitive cell. On its own mesh of k-points, that structure's gap is 0.8 eV in r²SCAN+U (a full calculation may find another magnetic order, and a gap that differs by about 1 eV).", "Occupations of the d shells' natural orbitals, out of 1 for each spin, with U = 2.3 eV on Co: Co, majority 1.00, 0.99 × 2, 0.98, 0.97 and minority 0.97, 0.96, 0.13 × 2, 0.06.", "The electrons with a U may settle in several states, and this is the lowest that a search found in this cell. The orbitals with a U have less symmetry than the starting structure, and the atoms were free to follow.", "The crystal has moments on Ir, which has no U, and in our tests on such compounds the gap in r²SCAN+U was typically a third of HSE06's."]}, "run_times": {"relaxation_and_ground_state": ["The learned potential PET-OMat, first guess at the structure, which DFT may not use (10 atoms): 9 s on 4 vCPUs (AMD EPYC).", "r²SCAN+U single point, 8 runs: from 12 s (10 atoms, 72 k-points, spin-polarised) to 33 s (20 atoms, 24 k-points, spin-polarised, light settings) on 4 vCPUs, summing to 2.5 min.", "r²SCAN+U single point, 12 runs (spin-polarised): from 11 s (20 atoms, 108 k-points, light settings) to 48 s (20 atoms, 180 k-points) on 16 vCPUs (AMD EPYC), summing to 4.9 min.", "r²SCAN+U search for the lowest filling of the orbitals, 2 runs (spin-polarised, light settings): 2.0 min (10 atoms, 3×3×3 k-mesh) and 2.0 min (20 atoms, 12 k-points) on 4 vCPUs.", "r²SCAN+U relaxation, 7 runs: from 18 s (10 atoms, 7×7×7 k-mesh, 8 steps) to 1.8 min (20 atoms, 90 k-points, spin-polarised, 5 steps) on 16 vCPUs (AMD EPYC), summing to 4.9 min.", "r²SCAN+U single point with band energies, 3 runs (20 atoms, spin-polarised): from 9 s (60 k-points, bands at 12 k-points) to 50 s (180 k-points, bands at 275 k-points) on 16 vCPUs (AMD EPYC), summing to 86 s.", "r²SCAN+U+SOC single point with band energies, 2 runs (20 atoms, 60 k-points): 43 s (with a search for the band edges over many further k-points) and 47 s (bands at 12 k-points) on 16 vCPUs (AMD EPYC).", "Together these used 3.8 vCPU-hours."]}}